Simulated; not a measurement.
{"guest": "Mo", "face": "Pt(111)", "about": "Mo in place of Pt, from the face inwards. That bears on whether it gathers at the face of a growing film of Pt, or is buried in it.", "method": "Plane-wave PAW DFT in VASP 6.6.1, with its usual datasets at 450 eV. rev-vdW-DF2 made the structures, from the proposals of the learned potential PET-MAD. RPBE, BEEF-vdW and r²SCAN+rVV10 are single points on those, with all lengths scaled to each one's own lattice. The face is an ideal one, in a small cell with no other defect, and energies are electronic unless they say otherwise. The slab is Pt42, 11.4 Å thick with its lowest 14 atoms held, in a cell of 0.47 nm² by 24.9 Å. Its k-mesh is 3×3 for structures and 5×5 for energies, which are extrapolated from a Gaussian smearing of 0.2 eV, and have a dipole correction. The slab's runs have no spin, and each state was tested for a magnet from one start in rev-vdW-DF2. Against rev-vdW-DF2's, lengths are +1.0% in RPBE, +1.1% in BEEF-vdW, -0.4% in r²SCAN+rVV10. The guest is counted from solid Mo, and the atom that it replaces from solid Pt.", "search": "One Pt atom was replaced in each of 3 of its planes. At each site, PET-MAD relaxed 32 starts up to 1.5 Å off the site, and DFT the lowest one or two that stayed within 2.4 Å of it and left the other atoms on theirs. Any structure in which whole planes of the film had slid was set aside, even if lower, since these values are for the unfaulted film. The guest may be lower between the atoms, on top of the face, or where a neighbour has filled the site, none of which is sought here, and nor is any barrier.", "known_errors": ["Our check against measurements, mostly quoted ones, had only lone atoms in pure metals, with no halogen and only two on a lattice site. It added the interstitials' zero-point energies. For the deepest H's energy against the enthalpy of solution in the bulk, in 14 cases (H), rev-vdW-DF2 was off by a mean 0.11 eV (24% of their mean size), and by 21% in the changes between them, which met our mark. The first figure is 42% in RPBE, 52% in BEEF-vdW and 23% in r²SCAN+rVV10. For the face's state against the deepest, beside the enthalpy of segregation, in 15 cases (C, S, Si and H), rev-vdW-DF2 was off by a mean 0.29 eV (23% of their mean size), and by 56% in the changes between them, which missed our mark. The first figure is 25% in RPBE, 25% in BEEF-vdW and 30% in r²SCAN+rVV10. Those on a lattice site were off by 0.70 eV (50%) and 0.75 eV (79%), against measurements that we had marked beforehand as weak.", "In random samples, the differences between a case's states and tops moved by a mean 0.01 eV (1% of their mean size) and at most 0.10 eV, in 174 cases, with two more k-points each way in rev-vdW-DF2. Lone atoms' formation energies then moved by a mean 0.01 eV (1% of their mean size) and at most 0.14 eV, in 171 cases. The Bader charges' grid wasn't tested.", "Our DFT code, a second code with its own datasets, differed on the energies between states and tops by a mean 0.02 eV (1% of their mean size) and at most 0.14 eV, in 122 cases, and in r²SCAN+rVV10 by a mean 0.02 eV (1% of their mean size) and at most 0.15 eV, in 122 cases. It didn't repeat the formation energies.", "On lattice sites, a larger slab moved those differences in rev-vdW-DF2 by a mean 0.11 eV (13% of their mean size) and at most 0.53 eV, in 18 cases, and the formation energies by a mean 0.09 eV (5% of their mean size) and at most 0.59 eV, in 20 cases.", "Between the atoms, a larger slab moved those differences in rev-vdW-DF2 by a mean 0.08 eV (4% of their mean size) and at most 0.37 eV, in 9 cases, and the formation energies by a mean 0.05 eV (4% of their mean size) and at most 0.20 eV, in 9 cases.", "With three times the starts, on the same potential, 1 of 119 states and 1 of 15 tops were new or over 0.05 eV lower."], "sites": [{"site_under_the_outermost_atoms_Å": 0.0, "the_guest_lies": "in the site", "formation_energy_eV": {"rev-vdW-DF2": -0.82, "RPBE": -0.71, "BEEF-vdW": -0.64, "r²SCAN+rVV10": -0.84, "range": "0.20 eV, 27% of their mean size", "signs": "agree"}, "energy_over_that_at_4.6_Å_eV": {"rev-vdW-DF2": 1.0, "RPBE": 1.04, "BEEF-vdW": 1.02, "r²SCAN+rVV10": 1.05, "range": "0.05 eV, 5% of their mean size", "signs": "agree"}, "in_rev-vdW-DF2": {"move_off_the_site_Å": 0.18, "height_over_the_clean_face's_outermost_atoms_Å": -0.18, "nearest_neighbours_Å": {"Pt": [2.63, 2.63, 2.63, 2.76, 2.76, 2.76, 2.76, 2.76, 2.76]}, "bader_charge_e": 1.16, "largest_move_of_a_film_atom_Å": 0.07, "it_and_its_neighbours_Å": "Mo 0.00 0.00 -0.18; Pt 0.52 -1.52 -2.26; Pt -1.58 0.31 -2.26; Pt 1.06 1.21 -2.26; Pt 0.55 2.70 0.02; Pt -2.61 -0.87 0.02; Pt 2.06 -1.83 0.02; Pt -2.05 1.84 0.01; Pt 2.62 0.86 0.01; Pt -0.57 -2.70 0.01"}}, {"site_under_the_outermost_atoms_Å": 2.3, "the_guest_lies": "in the site", "formation_energy_eV": {"rev-vdW-DF2": -1.97, "RPBE": -1.89, "BEEF-vdW": -1.79, "r²SCAN+rVV10": -2.05, "range": "0.26 eV, 14% of their mean size", "signs": "agree"}, "energy_over_that_at_4.6_Å_eV": {"rev-vdW-DF2": -0.14, "RPBE": -0.14, "BEEF-vdW": -0.13, "r²SCAN+rVV10": -0.16, "range": "0.03 eV, 21% of their mean size", "signs": "agree"}, "in_rev-vdW-DF2": {"move_off_the_site_Å": 0.07, "height_over_the_clean_face's_outermost_atoms_Å": -2.23, "nearest_neighbours_Å": {"Pt": [2.72, 2.72, 2.72, 2.76, 2.76, 2.76, 2.77, 2.77, 2.77, 2.79, 2.79, 2.79]}, "bader_charge_e": 1.26, "largest_move_of_a_film_atom_Å": 0.06, "it_and_its_neighbours_Å": "Mo 0.00 0.00 -2.23; Pt 1.56 -0.30 -0.03; Pt -1.04 -1.20 -0.03; Pt -0.52 1.50 -0.03; Pt 2.07 -1.82 -2.32; Pt 0.54 2.70 -2.32; Pt -2.61 -0.88 -2.32; Pt -2.08 1.84 -2.31; Pt 2.63 0.88 -2.31; Pt -0.55 -2.72 -2.31; Pt -1.55 0.30 -4.53; Pt 1.04 1.19 -4.53; Pt 0.51 -1.50 -4.53"}}, {"site_under_the_outermost_atoms_Å": 4.6, "the_guest_lies": "in the site", "formation_energy_eV": {"rev-vdW-DF2": -1.83, "RPBE": -1.76, "BEEF-vdW": -1.67, "r²SCAN+rVV10": -1.9, "range": "0.23 eV, 13% of their mean size", "signs": "agree"}, "in_rev-vdW-DF2": {"move_off_the_site_Å": 0.02, "height_over_the_clean_face's_outermost_atoms_Å": -4.56, "nearest_neighbours_Å": {"Pt": [2.72, 2.72, 2.72, 2.76, 2.76, 2.76, 2.76, 2.76, 2.76, 2.76, 2.76, 2.76]}, "bader_charge_e": 1.23, "largest_move_of_a_film_atom_Å": 0.06, "it_and_its_neighbours_Å": "Mo 0.00 0.00 -4.56; Pt -0.52 1.51 -2.36; Pt 1.57 -0.31 -2.36; Pt -1.05 -1.21 -2.36; Pt 0.52 -1.50 -6.82; Pt 1.04 1.20 -6.82; Pt -1.56 0.30 -6.82; Pt -2.08 1.82 -4.59; Pt -0.54 -2.71 -4.59; Pt 2.62 0.89 -4.59; Pt 2.08 -1.82 -4.59; Pt -2.62 -0.89 -4.59; Pt 0.54 2.71 -4.59"}}], "run_times": ["rev-vdW-DF2 single points on a crystal at several volumes in VASP, 2 runs (1 atoms): 353 s each on 16 vCPUs (AMD EPYC, Intel Xeon).", "RPBE single points on a crystal at several volumes in VASP, 2 runs (1 atoms): 21 to 25 s each on 16 vCPUs (AMD EPYC).", "BEEF-vdW single points on a crystal at several volumes in VASP, 2 runs (1 atoms): 420 to 467 s each on 16 vCPUs (AMD EPYC).", "r²SCAN+rVV10 single points on a crystal at several volumes in VASP, 2 runs (1 atoms): 94 to 132 s each on 16 vCPUs (AMD EPYC).", "a search with the learned potential PET-MAD, 4 runs (42 atoms): 35 to 41 s each on 16 vCPUs (AMD EPYC).", "rev-vdW-DF2 relaxation of a slab in VASP, with the learned potential PET-MAD choosing the steps, 5 runs (42 atoms): 348 to 588 s each on 16 vCPUs (AMD EPYC, Intel Xeon).", "rev-vdW-DF2 single point on a slab in VASP, with Bader's charges by critic2, 4 runs (42 atoms): 352 to 536 s each on 16 vCPUs (AMD EPYC, Intel Xeon).", "RPBE, BEEF-vdW and r²SCAN+rVV10 single points on a slab in VASP, 4 runs (42 atoms): 2,077 to 2,593 s each on 16 vCPUs (AMD EPYC, Intel Xeon).", "rev-vdW-DF2 test for spin in VASP, 4 runs (42 atoms): 726 to 6,825 s each on 16 vCPUs (AMD EPYC, Intel Xeon)."]}